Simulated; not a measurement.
{"formula": "Mg2MnTaO6", "space_group": "P2_1/m", "property": "altermagnetism and spin splitting", "method": {"name": "r²SCAN+U (U = 1.7 eV on Mn)", "program": "dft", "known_error": "Its classing of a given order agreed with a second analysis for all 137 antiferromagnets in our tests, so it is as sure as the calculated order and structure."}, "notes": ["The values leave out spin–orbit coupling.", "The remaining notes are on the crystal's structure and ground state.", "In our tests on oxides, the gap in r²SCAN with a U missed measured ones by 0.5 eV on average, and was about as often too wide as too narrow.", "r²SCAN+U can choose the wrong magnetic order, or give one to a crystal that really has none."], "structure": {"cell": {"a": 5.17, "b": 7.435, "c": 5.439, "beta": 94.69}, "sites": [["Mg", "2e", 0.0004, 0.25, 0.5641], ["Mg", "2e", 0.5192, 0.25, 0.0519], ["Mn", "2a", 0, 0, 0], ["Ta", "2d", 0.5, 0, 0.5], ["O", "2e", 0.1286, 0.25, 0.9337], ["O", "2e", 0.362, 0.25, 0.4446], ["O", "4f", 0.1967, 0.5707, 0.666], ["O", "4f", 0.3229, 0.564, 0.176]], "relaxed_in": "r²SCAN+U (U = 1.7 eV on Mn)", "starting_structure": "a calculated one from the Alexandria database"}, "values": {"is_altermagnet": false, "largest_spin_moment_within_a_sphere_μB": 3.36, "best_other_order_less_best_altermagnet_meV_per_magnetic_atom": -21}, "ground_state": {"method": "r²SCAN+U", "program": "dft", "energy_above_hull_meV_per_atom": 103, "magnetic_order": "antiferromagnetic"}, "notes_on_the_results": {"notes": ["In the calculated order, spins are parallel out to 5.17 Å, and opposed in all of the Mn–Mn pairs at 5.44 Å and in none at 6.37 Å. The real crystal's pattern can be another.", "It isn't an altermagnet, since a translation takes one spin's atoms to the other's, which makes the two spins' bands the same at every k-point. Of the orders that were searched, the best altermagnet lies 21 meV per Mn higher. That compares the best order of each sort on the structure and k-points of the search's rougher runs, and so leaves out what each gains by relaxing."]}}